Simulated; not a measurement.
{"formula": "BaAuZn", "space_group": "P-6m2", "property": "Bader charges", "method": {"name": "r²SCAN, with Bader's analysis of the density", "program": "our DFT code", "known_error": "In our tests on over 100 crystals, our DFT code's and VASP's mean charges of an element differed by 0.01 e in the median, and by about 0.3 e at most, in perchlorates, where our DFT code's match a calculation with all the electrons."}, "notes": ["A Bader charge is not an oxidation state: in a salt it's usually smaller, and in an alloy it also counts how the atoms share the space.", "Our own script averages the atoms' charges, and gives any maximum of the density on a bond between two like atoms of a non-metal or metalloid to those atoms.", "Electrons between the atoms, as in an electride, count as an atom's unless the density has a maximum there.", "The values leave out spin–orbit coupling."], "values": {"mean_charges_e": {"Ba": 1.26, "Au": -1.16, "Zn": -0.1}, "mean_basin_volumes_Å3": {"Ba": 28.1, "Au": 33.2, "Zn": 22.4}}, "structure": {"cell": {"a": 4.619, "c": 4.535}, "sites": [["Ba", "1a", 0, 0, 0], ["Au", "1d", "1/3", "2/3", 0.5], ["Zn", "1f", "2/3", "1/3", 0.5]], "relaxed_in": "r²SCAN", "starting_structure": "a calculated one from the Alexandria database"}, "ground_state": {"method": "r²SCAN", "program": "our DFT code", "energy_above_hull_meV_per_atom": 1, "magnetic_order": "none"}, "run_times": {"this_property": ["Our DFT code, r²SCAN single point with Bader charges (3 atoms, 15×15×15 k-mesh): 33 s on 4 vCPUs (Intel Xeon)."]}}